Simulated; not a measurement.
{"formula": "Ba2Ga2Al3", "space_group": "C2/m", "property": "relaxed structure and formation energy", "method": {"name": "r²SCAN", "program": "dft", "known_error": "On alloys and other crystals with few anions or none in our tests, it missed measured formation enthalpies by 0.05 eV per atom and volumes by 1.5% on average. Its competing phases and elements may have used any of our builds. Put on one zero, their energies agreed within 0.13 meV per atom in nine of ten, but about one magnetic run in fifty ended in another state."}, "notes": ["A learned potential took the relaxation's first steps, and DFT finished it. No distortion of lower symmetry was looked for, except any that an order of spins or orbitals brings, so the crystal may be unstable against one.", "The hull is built from a list of measured and predicted phases of these elements, in the same method. Most of those were relaxed by a learned potential and then loosely by DFT, which in a few left the potential's cell as it was.", "The states at the Fermi level are averaged over about 0.1 eV.", "A label such as Al1 counts that element's sites, in the structure's order.", "The formation energy is relative to bcc Ba, α-Ga and fcc Al.", "Our list of phases has no other structure of this formula, so none was compared."], "values": {"formation_energy_eV_per_atom": -0.347, "energy_above_hull_meV_per_atom": 77, "cohesive_energy_eV_per_atom": 3.28, "band_gap_eV": 0.0, "states_at_fermi_level_per_eV_per_atom": 0.4, "unenhanced_sommerfeld_coefficient_mJ_per_K2_per_mol_of_atoms": 0.94, "density_g_per_cm3": 4.2, "volume_Å3_per_atom": 27.93, "magnetic_order": "none", "dimensions_of_bonding": 3, "is_polar": false, "nearest_neighbours_Å": {"Al–Al": 2.61, "Ga–Al": 2.63, "Ba–Al": 3.51}, "neighbours": {"Ba": "8 Al at 3.51 to 4.26 Å, 5 Ga at 3.53 to 3.85 Å and 2 Ba at 4.29 Å", "Ga": "4 Al (2 at 2.63 and 2 at 2.75 Å), 1 Ga at 3.43 Å and 5 Ba at 3.53 to 3.85 Å", "Al1": "2 Al at 2.61 Å, 4 Ga at 2.75 Å and 4 Ba at 3.88 Å", "Al2": "2 Al at 2.61 Å, 2 Ga at 2.63 Å and 5 Ba (2 at 3.51, 2 at 3.65 and 1 at 3.68 Å)"}, "lowest_mixture_of_other_formulas": [{"formula": "BaGaAl", "space_group": "P4/nmm", "share_of_atoms": 0.643, "formation_energy_eV_per_atom": -0.458, "structure_is_from": "Alexandria"}, {"formula": "BaGaAl3", "space_group": "I4mm", "share_of_atoms": 0.357, "formation_energy_eV_per_atom": -0.362, "structure_is_from": "Alexandria"}], "energy_above_that_mixture_meV_per_atom": 77}, "structure": {"cell": {"a": 12.929, "b": 4.285, "c": 7.19, "beta": 101.04}, "sites": [["Ba", "4i", 0.3245, 0, 0.2653], ["Ga", "4i", 0.3963, 0, 0.8107], ["Al", "2a", 0, 0, 0], ["Al", "4i", 0.0569, 0, 0.3686]], "relaxed_in": "r²SCAN", "before_relaxation": {"source": "a calculated one from the Alexandria database", "space_group": "C2/m", "cell": {"a": 12.944, "b": 4.318, "c": 7.215, "beta": 101.12}, "sites": [["Ba", "4i", 0.3262, 0, 0.2659], ["Ga", "4i", 0.3934, 0, 0.8121], ["Al", "2a", 0, 0, 0], ["Al", "4i", 0.0582, 0, 0.371]]}}, "notes_on_the_results": {"notes": ["No moments survive from a start with parallel spins."]}, "run_times": {"relaxation_and_ground_state": ["The learned potential PET-MAD, first guess at the structure, which DFT may not use (7 atoms): 13 s on 4 vCPUs (AMD EPYC).", "r²SCAN single point, 3 runs (7 atoms): from 9 s (192 k-points, light settings) to 14 s (192 k-points, spin-polarised, light settings) on 4 vCPUs (AMD EPYC), summing to 34 s.", "r²SCAN single point (7 atoms, 560 k-points): 6 s on 16 vCPUs (AMD EPYC).", "r²SCAN relaxation (7 atoms, 225 k-points, 5 steps): 12 s on 16 vCPUs (AMD EPYC).", "r²SCAN single point with band energies (7 atoms, 240 k-points, bands at 320 k-points): 8 s on 16 vCPUs (AMD EPYC).", "Together these used 10 vCPU-minutes."]}}